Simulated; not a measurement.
{"formula": "Co3B", "space_group": "Cmcm", "property": "band gap", "method": {"name": "HSE06, without phonons or spin–orbit coupling", "program": "dft", "known_error": "In our tests HSE06 closed several narrow gaps, of up to 0.3 eV, and an optical one of 0.75 eV. A zero can also be false where the real crystal has a lower symmetry."}, "notes": ["The remaining notes are on the crystal's structure and ground state.", "r²SCAN puts the magnetic metals Cr, Fe and Co too low in energy beside many of their compounds, so one that has been made can seem unstable, most of all where that element is among its competing phases.", "r²SCAN can give a metal moments that are too large, or that the real one lacks, and can choose the wrong order."], "values": {"band_gap_eV": 0.0}, "measured": ["Measured on Co3B (Pnma): band gap 0 eV (a metal, no gap)."], "structure": {"cell": {"a": 2.686, "b": 8.27, "c": 6.615}, "sites": [["Co", "4c", 0, 0.0712, 0.25], ["Co", "8f", 0, 0.3639, 0.0601], ["B", "4c", 0, 0.7596, 0.25]], "relaxed_in": "r²SCAN", "starting_structure": "a calculated one from the Alexandria database"}, "ground_state": {"method": "r²SCAN", "program": "dft", "energy_above_hull_meV_per_atom": 44, "band_gap_eV": 0.0, "magnetic_order": "ferromagnetic"}, "notes_on_the_results": {"notes": ["Neither spin has a gap at the Fermi level in HSE06.", "The remaining notes are on the crystal's structure and ground state.", "Another structure of this formula, a measured one (COD 1008999) in space group Pnma, lies 8 meV per atom below the crystal."]}, "run_times": {"this_property": ["HSE06 single point with band energies (8 atoms, 192 k-points, bands at 9 k-points, spin-polarised): 4.5 min on 16 vCPUs (AMD EPYC).", "HSE06 single point (8 atoms, 192 k-points, spin-polarised): 3.4 min on 16 vCPUs (AMD EPYC).", "Together these used 2.1 vCPU-hours."]}}